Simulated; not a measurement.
{"material": "amorphous Ta₂O₅", "defect": "As in place of Ta", "method": "These results are calculated by density functional theory, in the hybrid HSE06 unless a key names another functional. The film is modelled by 6 periodic cells, with no surface, which were chosen from 8 for a low energy and a wide gap. First the learned potential PET-MAD-S 1.6 quenched them from the melt at about 70 K/ps, with springs to keep hot anions from pairing. r²SCAN then aged each by keeping whichever of over 100 local disturbances lowered it, and r²SCAN+rVV10 relaxed it to zero stress. Plain r²SCAN then relaxed its atoms once more. Each site is a random Ta atom of a cell. The film only relaxes about the defect, and isn't melted or annealed with it, so an impurity that was there during growth may be bonded otherwise. Our plane-wave PAW DFT code relaxed each charge at fixed volume and spin, first in r²SCAN (500 eV) from distorted starts and from the neighbouring charges' structures, and then in HSE06 (450 eV) from the best of those, at Γ. Spin–orbit coupling and zero-point motion are left out. Charged cells have Kumagai and Oba's correction, and vertical levels that of Gake et al., both in our own code, with the film's dielectric constants from perturbation theory in r²SCAN, at Γ in one to three of its cells.", "known_error": "In our tests, mostly on vacancies, H and main-group guests in oxides and nitrides, a site's thermodynamic level in HSE06 moved by 0.05 eV in VASP at the same structures (root mean square), by 0.2 in a cell four times as large, and by 0.2 with 60% more starts, which moved a mean of six sites by 0.1. Most hardly moved, and a few by 1 eV or more. Those starts moved HSE06's vertical levels by 0.4 eV, and formation energies in both HSE06 and r²SCAN by 0.2, apart from two sites in Si₃N₄. Where we compared them, HSE06's gaps of such cells lay from about 1.5 eV under measured ones (SiO₂ and AlN) to about 1 over (Nb₂O₅), so whether a level near an edge is in a real film's gap isn't settled.", "check_against_measurements": "In HSE06, eleven vertical levels in amorphous oxides were 0.9 eV from measured absorption, photoemission and detrapping energies (root mean square), which misses our bar of 0.6, though an absorption also has the attraction that these leave out. The error in a change was 1.2 eV, against 2.1 for predicting none. HSE06's thermodynamic levels in two silicate glasses failed against redox potentials in melts: under 80% of pairs were in order, and changes were worse than predicting none. A melt compensates each charge and these cells don't, and the errors follow the defect's charge, by about 1 eV for each unit.", "definitions": "A level is the Fermi level at which two relaxed charges are equal in energy, whatever barrier lies between them. A vertical level keeps the atoms of its first charge, and has no attraction between electron and hole. Each method's edges are its own highest filled and lowest empty levels of the same cell with nothing added. They can be tail states, and they and the film's own traps can lie on the miscoordinated atoms that a fast quench leaves. U is the level at which a charge gains an electron less that at which it loses one. It is given only at sites where every carrier is on or beside the defect, and the spin on the As changes in both steps with no bond between anions made or broken, so its mean needn't be the difference of the mean levels. A carrier counts as spread if under about half of it lies in a sphere of 15 atoms' volume. So small a cell can't hold a shallow, hydrogen-like state. A state with no unpaired electron is spin-restricted. Each method has its own state of each charge, which is the lowest that it found, except that one with a spread carrier has to be 0.7 eV lower to count, and one with a carrier trapped elsewhere 0.5 eV. Charges that weren't tried can be lower, as the film itself can trap further carriers. A bond is any contact within 0.45 Å of the covalent radii's sum that no third atom bridges at over 80°. Formation energies have the Fermi level at the method's own valence edge, and exchange atoms with black As and bcc Ta. They leave out what the glass itself gained, where undoing the defect shows a gain. If the As held all the change, its formal valence would be the charge plus 5. An atom's spin or share is that in its Voronoi cell.", "charges_tried": ["+1", "0", "−1", "−2"], "site": "5 of 6", "place_angstrom": [1.36, 0.01, 3.9], "bonds_of_the_Ta_that_was_there_in_r2scan": "O at 1.92, O at 1.92, O at 2.03, O at 2.04, O at 2.11, O at 2.11, O at 2.23 Å", "the_host_cells_atoms_by_number_of_bonds_in_r2scan": {"O": {"2": 46, "3": 28, "4": 1}, "Ta": {"5": 4, "6": 22, "7": 4}}, "structure_before_relaxing_made_from_the_r2scan_host": {"lattice_angstrom": [[11.188, -0.169, 0.145], [-0.169, 11.082, -0.002], [0.145, -0.003, 11.201]], "positions_angstrom": {"O1": [6.1, 0.51, 3.44], "O2": [3.11, 2.19, 7.35], "O3": [4.38, 4.87, 0.02], "O4": [6.13, 5.09, 5.58], "O5": [0.82, 10.47, 2.0], "O6": [4.6, 9.61, 4.82], "O7": [9.09, 10.78, 1.97], "O8": [0.57, 0.98, 8.39], "O9": [0.73, 4.13, 7.54], "O10": [9.71, 7.68, 3.4], "O11": [3.5, 2.63, 1.59], "O12": [9.59, 8.35, 9.29], "O13": [4.01, 9.97, 1.25], "O14": [8.76, 10.92, 9.41], "O15": [4.6, 9.09, 10.07], "O16": [3.33, 5.51, 2.93], "O17": [3.1, 0.1, 9.02], "O18": [5.71, 1.5, 1.23], "O19": [4.59, 2.23, 10.13], "O20": [6.05, 4.83, 8.09], "O21": [6.39, 0.8, 9.21], "O22": [9.71, 0.14, 6.88], "O23": [9.81, 6.3, 5.38], "O24": [10.11, 3.0, 6.06], "O25": [3.86, 6.84, 5.2], "O26": [0.37, 4.98, 4.87], "O27": [10.15, 3.55, 3.37], "O28": [6.95, 10.17, 12.5], "O29": [2.79, 3.98, 9.33], "O30": [-0.03, 6.55, 7.56], "O31": [8.14, 2.35, 8.05], "O32": [9.14, 8.61, 0.85], "O33": [0.93, 9.66, 8.52], "O34": [7.57, 3.11, 5.21], "O35": [7.09, 9.66, 7.77], "O36": [0.01, 6.6, 10.35], "O37": [0.49, 1.55, 3.14], "O38": [0.89, 6.17, 2.88], "O39": [8.79, 1.08, 3.94], "O40": [1.52, 7.44, 5.15], "O41": [5.89, 5.18, 2.36], "O42": [2.36, 9.25, 3.44], "O43": [8.45, 7.59, 7.0], "O44": [1.82, 1.86, 10.88], "O45": [2.09, 7.64, 9.39], "O46": [1.74, 10.23, 5.74], "O47": [2.69, 7.3, 1.06], "O48": [7.92, 6.28, 9.79], "O49": [4.79, 10.83, 7.16], "O50": [7.19, 0.45, 6.14], "O51": [6.9, 3.79, 10.48], "O52": [0.43, 8.21, 1.3], "O53": [1.65, 4.66, 0.56], "O54": [2.71, 4.32, 5.5], "O55": [5.72, 6.98, 11.16], "O56": [10.16, 5.57, 1.59], "O57": [7.99, 1.14, 0.3], "O58": [3.09, 0.8, 3.71], "O59": [7.5, 2.82, 2.52], "O60": [0.53, 1.07, 5.44], "O61": [8.24, 5.35, 3.58], "O62": [7.25, 9.03, 10.39], "O63": [5.06, 3.07, 3.88], "O64": [3.33, 8.65, 7.23], "O65": [7.87, 9.23, 5.02], "O66": [10.68, -0.37, -0.19], "O67": [5.18, 7.85, 2.11], "O68": [5.91, 7.12, 8.54], "O69": [3.61, 5.64, 7.52], "O70": [5.64, 2.48, 7.24], "O71": [10.62, 9.77, 4.23], "O72": [2.04, 9.85, 10.88], "O73": [10.64, 8.9, 6.71], "O74": [8.71, 4.79, 7.34], "O75": [5.92, 7.94, 6.22], "Ta76": [8.67, 10.23, 11.2], "Ta77": [4.54, 1.67, 2.87], "Ta78": [6.48, 2.0, 10.72], "Ta79": [6.83, 4.14, 3.71], "Ta80": [2.9, 3.38, -0.1], "Ta81": [3.0, 8.69, 5.35], "Ta82": [2.57, 3.99, 7.44], "Ta83": [1.21, 0.3, 10.06], "Ta84": [7.77, 7.99, 8.67], "Ta85": [10.18, 5.46, 3.55], "Ta86": [0.65, 6.26, 0.85], "Ta87": [8.11, 0.46, 7.83], "Ta88": [3.06, 9.19, 9.05], "Ta89": [5.53, 8.94, 0.55], "Ta90": [11.35, 10.69, 7.07], "Ta91": [5.21, 6.3, 6.72], "Ta92": [6.24, 5.57, 9.9], "Ta93": [4.51, 6.12, 1.58], "Ta94": [7.18, 3.6, 6.96], "Ta95": [10.26, 9.18, 2.29], "Ta96": [4.57, 1.22, 8.19], "Ta97": [10.3, 2.02, 4.45], "Ta98": [7.61, 0.88, 2.38], "Ta99": [10.47, 4.8, 6.7], "Ta100": [0.14, 7.77, 8.89], "Ta101": [9.44, 8.26, 5.37], "Ta102": [2.2, 5.79, 4.43], "Ta103": [6.16, 9.85, 5.91], "Ta104": [2.3, 9.15, 1.49], "As105": [1.36, 0.01, 3.9]}}, "gap_in_hse06_ev": 4.89, "gap_in_r2scan_ev": 3.77, "levels": [{"charges": "+1/0", "above_valence_edge_in_hse06_ev": 1.03, "below_conduction_edge_in_hse06_ev": 3.86, "above_valence_edge_in_r2scan_ev": 0.43, "notes_on_hse06": ["Here a carrier lies mainly on the film's atoms beyond the defect's first neighbours at charge +1, in a trap that the film has anyway or that the defect made."]}, {"charges": "0/−1", "above_valence_edge_in_hse06_ev": 3.43, "below_conduction_edge_in_hse06_ev": 1.46, "above_valence_edge_in_r2scan_ev": 2.49}, {"charges": "−1/−2", "above_valence_edge_in_hse06_ev": 2.35, "below_conduction_edge_in_hse06_ev": 2.54, "above_valence_edge_in_r2scan_ev": 1.65}, {"charges": "0/−2", "above_valence_edge_in_hse06_ev": 2.89, "below_conduction_edge_in_hse06_ev": 2.0, "above_valence_edge_in_r2scan_ev": 2.07}], "vertical_levels": [{"from_charge": "−1", "to_charge": "0", "above_valence_edge_in_hse06_ev": 1.21, "below_conduction_edge_in_hse06_ev": 3.68}, {"from_charge": "−1", "to_charge": "−2", "above_valence_edge_in_hse06_ev": 3.87, "below_conduction_edge_in_hse06_ev": 1.02}, {"from_charge": "−2", "to_charge": "−1", "above_valence_edge_in_hse06_ev": 0.97, "below_conduction_edge_in_hse06_ev": 3.91}], "u_by_charge_in_hse06_ev": {"−1": -1.08}, "states_in_hse06": [{"charge": "+1", "unpaired_electrons": 1, "carriers": "some trapped elsewhere in the film", "lowest_of_the_charges_tried_at_fermi_levels": "below 1.03 eV", "formation_energy_in_r2scan_ev": 6.58, "correction_included_in_hse06_ev": -0.02, "bonds_of_the_added_As": "O at 1.67, O at 1.67, O at 1.70, O at 1.71 Å", "atoms_with_most_spin": [{"atom": "O50", "spin": 0.69, "from_the_added_atom_angstrom": 6.3, "bonds": "Ta at 2.01, Ta at 2.08 Å"}, {"atom": "O49", "spin": 0.3, "from_the_added_atom_angstrom": 5.5, "bonds": "Ta at 1.92, Ta at 2.01 Å"}], "other_minima": [{"uncorrected_energy_over_this_in_hse06_ev": 0.44, "unpaired_electrons": 1}, {"uncorrected_energy_over_this_in_hse06_ev": 0.55, "unpaired_electrons": 1, "carriers": "on or beside the defect"}], "unpaired_electrons_tried_in_either_method": [1], "starts": {"HSE06": 4, "r²SCAN": 13}, "largest_force_ev_per_angstrom": 0.048, "relaxed_positions_of_atoms_that_moved_over_0.15_angstrom": {"O5": [1.7, 10.91, 1.5], "O8": [0.67, 0.82, 8.33], "O10": [9.64, 7.96, 3.55], "O13": [4.15, 10.21, 0.99], "O15": [4.64, 8.92, 10.02], "O17": [3.23, -0.06, 8.91], "O24": [10.0, 3.04, 5.94], "O33": [0.94, 9.52, 8.45], "O36": [0.06, 6.78, 10.5], "O37": [0.62, 1.92, 2.89], "O41": [5.83, 5.36, 2.47], "O42": [2.54, 9.03, 3.3], "O43": [8.36, 7.41, 7.05], "O44": [1.87, 1.78, 10.7], "O45": [2.14, 7.42, 9.13], "O46": [1.84, 10.17, 5.91], "O47": [2.58, 7.12, 0.86], "O49": [4.99, 10.96, 7.06], "O52": [0.59, 8.43, 1.48], "O53": [1.51, 4.59, 0.58], "O55": [5.88, 6.96, 11.33], "O56": [10.14, 5.76, 1.67], "O64": [3.55, 8.63, 7.16], "O67": [4.58, 8.04, 1.89], "O71": [11.29, 10.25, 3.6], "O72": [2.09, 9.59, 10.7], "O73": [10.54, 9.06, 6.28], "Ta83": [1.3, 0.11, 10.01], "Ta88": [3.1, 9.0, 8.96], "Ta90": [11.43, 10.76, 6.86], "Ta101": [9.19, 8.11, 5.52], "Ta104": [2.64, 9.04, 1.46], "As105": [1.45, 0.48, 2.98]}}, {"charge": "0", "unpaired_electrons": 0, "lowest_of_the_charges_tried_at_fermi_levels": "above 1.03 eV and below 2.89 eV", "formation_energy_in_r2scan_ev": 7.01, "bonds_of_the_added_As": "O at 1.69, O at 1.73, O at 1.78, O at 1.81, O at 1.81 Å", "other_minima": [{"uncorrected_energy_over_this_in_hse06_ev": 0.08, "unpaired_electrons": 0}], "unpaired_electrons_tried_in_either_method": [0], "starts": {"HSE06": 2, "r²SCAN": 13}, "largest_force_ev_per_angstrom": 0.036, "relaxed_positions_of_atoms_that_moved_over_0.15_angstrom": {"O1": [5.81, 0.53, 3.4], "O4": [6.08, 4.88, 5.55], "O5": [0.85, 10.66, 2.24], "O6": [4.74, 9.58, 4.91], "O8": [0.72, 1.07, 8.35], "O10": [9.76, 7.86, 3.61], "O12": [9.67, 8.16, 9.42], "O18": [5.58, 1.58, 1.26], "O22": [9.83, 0.02, 6.97], "O24": [10.19, 2.84, 6.0], "O27": [9.95, 3.77, 3.21], "O31": [8.18, 2.19, 7.88], "O32": [9.27, 8.72, 0.94], "O33": [0.56, 9.83, 8.8], "O34": [7.81, 3.2, 5.11], "O35": [7.11, 9.46, 7.98], "O36": [0.49, 6.9, 10.34], "O37": [0.09, 1.74, 3.47], "O39": [8.46, 0.92, 4.04], "O40": [1.59, 7.36, 5.29], "O42": [2.54, 9.1, 3.54], "O43": [8.57, 7.47, 7.2], "O45": [2.24, 7.97, 8.74], "O46": [2.25, 9.71, 6.65], "O48": [7.83, 6.18, 9.98], "O49": [4.75, 10.65, 7.46], "O50": [7.1, 0.17, 6.28], "O52": [0.47, 8.38, 1.53], "O55": [5.55, 6.98, 11.05], "O56": [10.16, 5.9, 1.58], "O58": [2.73, 0.87, 3.56], "O60": [1.24, 0.68, 5.55], "O61": [8.11, 5.47, 3.52], "O62": [7.32, 8.91, 10.55], "O64": [4.36, 8.29, 7.07], "O65": [8.01, 9.25, 5.3], "O66": [10.61, -0.12, -0.05], "O68": [6.02, 7.0, 8.49], "O70": [5.71, 2.33, 7.16], "O71": [10.79, 10.05, 4.33], "O72": [1.94, 10.03, 11.13], "O73": [10.82, 8.78, 6.85], "O74": [8.74, 4.62, 7.35], "O75": [6.36, 7.57, 5.87], "Ta77": [4.32, 1.71, 2.87], "Ta84": [7.88, 7.86, 8.9], "Ta85": [10.1, 5.64, 3.52], "Ta86": [0.73, 6.42, 0.92], "Ta87": [8.17, 0.3, 7.85], "Ta88": [3.51, 9.34, 8.53], "Ta90": [11.51, 10.67, 7.2], "Ta95": [10.28, 9.32, 2.46], "Ta97": [9.65, 2.33, 4.35], "Ta98": [7.39, 0.84, 2.44], "Ta100": [0.28, 7.85, 8.74], "Ta101": [9.44, 8.18, 5.66], "Ta103": [6.13, 9.51, 6.16], "Ta104": [2.32, 9.26, 1.61], "As105": [1.04, 0.39, 3.85]}}, {"charge": "−1", "unpaired_electrons": 1, "carriers": "on or beside the defect", "formation_energy_in_r2scan_ev": 9.5, "correction_included_in_hse06_ev": 0.12, "bonds_of_the_added_As": "O at 1.72, O at 1.75, O at 1.91, O at 1.92 Å", "atoms_with_most_spin": [{"atom": "As105", "spin": 0.38}, {"atom": "O5", "spin": 0.18, "from_the_added_atom_angstrom": 1.9, "bonds": "As at 1.91, Ta at 2.08, Ta at 2.13 Å"}, {"atom": "O60", "spin": 0.17, "from_the_added_atom_angstrom": 1.9, "bonds": "As at 1.92, Ta at 2.03, Ta at 2.16 Å"}], "other_minima": [{"uncorrected_energy_over_this_in_hse06_ev": 0.14, "unpaired_electrons": 1}], "unpaired_electrons_tried_in_either_method": [1], "starts": {"HSE06": 2, "r²SCAN": 17}, "largest_force_ev_per_angstrom": 0.028, "relaxed_positions_of_atoms_that_moved_over_0.15_angstrom": {"O5": [0.91, 10.47, 2.14], "O37": [0.5, 1.73, 3.05], "O42": [2.59, 8.88, 3.39], "O46": [1.83, 10.17, 5.92], "O71": [10.27, 9.77, 4.2], "As105": [1.35, 0.4, 3.73]}}, {"charge": "−2", "unpaired_electrons": 0, "carriers": "on or beside the defect", "lowest_of_the_charges_tried_at_fermi_levels": "above 2.89 eV", "formation_energy_in_r2scan_ev": 11.15, "correction_included_in_hse06_ev": 0.37, "bonds_of_the_added_As": "O at 1.75, O at 1.80, O at 1.89 Å", "unpaired_electrons_tried_in_either_method": [0, 2], "starts": {"HSE06": 1, "r²SCAN": 18}, "largest_force_ev_per_angstrom": 0.017, "relaxed_positions_of_atoms_that_moved_over_0.15_angstrom": {"O11": [3.63, 2.84, 1.53], "O24": [10.01, 3.11, 6.0], "O37": [0.57, 1.68, 3.12], "O42": [2.57, 8.91, 3.39], "O46": [1.89, 10.18, 6.07], "O58": [3.11, 0.82, 3.29], "O60": [0.43, 1.21, 5.58], "O64": [3.48, 8.51, 7.29], "O71": [10.22, 9.8, 4.15], "O73": [10.66, 8.98, 6.55], "As105": [1.44, 0.26, 3.66]}}]}